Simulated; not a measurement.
{"formula": "CsRb3Te2", "space_group": "P-4m2", "property": "band gap", "method": {"name": "HSE06, without phonons or spin–orbit coupling, but for the values that name the coupling", "program": "dft", "known_error": "In our tests on 150 semiconductors to which it gave 1 to 4 eV, HSE06 missed the measured gap by 0.3 eV on average, and was up to about 1 eV too narrow in ionic ones."}, "notes": ["The change that spin–orbit coupling makes to the gap is from HSE06 made self-consistent with it.", "In our tests on 16 gaps under 4 eV, HSE06 with the coupling was 0.2 eV narrower than measured on average, and it can be 1 eV narrower in an ionic crystal."], "structure": {"cell": {"a": 6.068, "c": 8.581}, "sites": [["Cs", "1a", 0, 0, 0], ["Rb", "1b", 0.5, 0.5, 0], ["Rb", "1c", 0.5, 0.5, 0.5], ["Rb", "1d", 0, 0, 0.5], ["Te", "2g", 0, 0.5, 0.2578]], "relaxed_in": "r²SCAN+rVV10", "starting_structure": "a calculated one from the Open Quantum Materials Database"}, "values": {"band_gap_eV": 2.58, "gap_type": "indirect", "valence_top_at": "M", "conduction_bottom_at": "Γ", "least_direct_gap_eV": 2.67, "least_direct_gap_at": "Γ", "band_gap_with_spin_orbit_eV": 2.43, "least_direct_gap_with_spin_orbit_eV": 2.47}, "ground_state": {"method": "r²SCAN+rVV10", "program": "dft", "energy_above_hull_meV_per_atom": 28, "band_gap_eV": 2.07, "band_gap_with_spin_orbit_eV": 1.94, "magnetic_order": "none"}, "run_times": {"this_property": ["HSE06 single point (6 atoms, 32 k-points): 13 s on 16 vCPUs (Intel Xeon).", "HSE06 single point with band energies (6 atoms, 18 k-points, bands at 1 k-point): 9 s on 16 vCPUs (Intel Xeon).", "HSE06+SOC single point with band energies (6 atoms, 18 k-points, bands at 1 k-point): 45 s on 16 vCPUs (Intel Xeon).", "Together these used 18 vCPU-minutes."]}}